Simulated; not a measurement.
{"formula": "Ba2Zn2Bi2O", "space_group": "P6_3/mmc", "property": "phonon spectrum", "method": {"name": "harmonic phonons by finite displacements in r²SCAN+rVV10", "program": "The DFT code for the forces and phonopy 4.13 for the interpolation, with our own scripts for the force constants and sums", "known_error": "In our tests on crystals that r²SCAN makes metals without moments, the entropy at 298 K was typically 2% from the measured one and at worst 13% too low (13 crystals), the highest optical frequency at Γ, without any longitudinal shift, typically 4% and at worst 14% (14), and the zone's boundary wasn't tested."}, "notes": ["The force constants are from frozen waves at 4 distinct wavevectors, on a superlattice that is at least 9 Å across. The softest waves were calculated again with more k-points.", "The electrons are smeared by 0.15 eV, which weakens any anomaly that comes from the Fermi surface.", "On a superlattice under 10 Å across the displacements may be off by 5% or more, since it has few of the long waves on which they rest.", "The sums over the modes are given whether or not the crystal survives to each temperature, and leave out anharmonicity, thermal expansion and the electrons' part.", "The k-points can move a metal's low modes far: in our tests a denser mesh raised one by half in one metal, and made a large imaginary one real in another.", "An instability that the Fermi surface causes between the calculated wavevectors could be missed, as could a weak one to a uniform strain.", "The Debye temperature is that of a Debye spectrum with the same mean frequency, and can lie far from the usual one, which rests on the sound waves.", "The dispersion's lines are in the reciprocal axes of the conventional cell, and run from Γ up to the wave that doubles the primitive cell. A point with * is interpolated, which is least sure for the lowest branches, and can make a real mode imaginary. On a superlattice under 10 Å across, a low mode with * can be off by half or more, as one was in our test of HfVGe.", "The vibrations are calculated without spin–orbit coupling, which can shift them with such heavy atoms.", "The remaining notes are on the crystal's structure and ground state.", "Without spin–orbit coupling, the gap in r²SCAN+rVV10 of a compound of Pb, Bi or Po can be far wider than the real one, as it is in PbTe and Bi₂Te₃."], "caution": "Some of these results are doubtful; see the notes after them.", "structure": {"cell": {"a": 4.666, "c": 20.284}, "sites": [["Ba", "2a", 0, 0, 0], ["Ba", "2b", 0, 0, 0.25], ["Zn", "4f", "1/3", "2/3", 0.1515], ["Bi", "4f", "1/3", "2/3", 0.6126], ["O", "2c", "1/3", "2/3", 0.25]], "relaxed_in": "r²SCAN+rVV10", "starting_structure": "a guess, made by putting other elements into another crystal's structure, and relaxing or resizing it with learned potentials"}, "values": {"has_imaginary_modes": false, "highest_frequency_cm-1": 536, "optical_frequencies_at_gamma_cm-1": [32, 32, 38, 38, 44, 56, 58, 58, 67, 67, 78, 79, 79, 83, 83, 88, 88, 96, 102, 106, 114, 132, 133, 148, 148, 148, 148, 150, 150, 150, 150, 185, 185, 244, 244, 244, 244, 481, 530], "frequencies_at_zone_boundary_cm-1": {"A": [18, 18, 18, 18, 25, 25, 50, 50, 50, 50, 69, 69, 73, 73, 73, 73, 86, 86, 86, 86, 104, 104, 114, 114, 133, 133, 149, 149, 149, 149, 151, 151, 151, 151, 185, 185, 244, 244, 244, 244, 530, 530], "M": [39, 47, 50, 51, 52, 57, 58, 67, 68, 69, 73, 79, 80, 85, 85, 88, 89, 90, 93, 95, 104, 105, 110, 112, 125, 127, 141, 142, 147, 147, 151, 153, 160, 162, 192, 192, 230, 230, 284, 286, 455, 458], "L": [43, 43, 50, 50, 57, 57, 60, 60, 70, 70, 79, 79, 79, 79, 86, 86, 91, 91, 93, 93, 104, 104, 110, 110, 126, 126, 141, 141, 147, 147, 152, 152, 161, 161, 192, 192, 230, 230, 285, 285, 456, 456]}, "dispersion_cm-1": {"(ζ, 0, 0)": {"ζ = 0": [0, 0, 0, 32, 32, 38, 38, 44, 56, 59, 59, 67, 67, 78, 79, 79, 83, 83, 88, 88, 96, 102, 106, 114, 132, 133, 148, 148, 148, 148, 150, 150, 150, 150, 185, 185, 244, 244, 244, 244, 481, 530], "ζ = 1/4*": [29, 37, 40, 44, 47, 47, 55, 56, 62, 68, 69, 71, 78, 80, 86, 86, 86, 90, 91, 92, 98, 104, 105, 106, 125, 125, 144, 146, 148, 149, 151, 152, 156, 157, 188, 188, 237, 238, 264, 265, 466, 497], "ζ = 1/2": [39, 47, 50, 51, 52, 57, 58, 67, 68, 69, 73, 79, 80, 85, 85, 88, 89, 90, 93, 95, 104, 105, 110, 112, 125, 127, 141, 142, 147, 147, 151, 153, 160, 162, 192, 192, 230, 230, 284, 286, 455, 458]}, "(ζ, ζ, 0)": {"ζ = 0": [0, 0, 0, 32, 32, 38, 38, 44, 56, 59, 59, 67, 67, 78, 79, 79, 83, 83, 88, 88, 96, 102, 106, 114, 132, 133, 148, 148, 148, 148, 150, 150, 150, 150, 185, 185, 244, 244, 244, 244, 481, 530], "ζ = 1/3*": [48, 50, 50, 50, 57, 57, 69, 75, 76, 76, 77, 77, 77, 87, 87, 90, 91, 92, 92, 99, 100, 100, 109, 109, 126, 126, 143, 143, 145, 147, 154, 154, 157, 158, 192, 192, 259, 261, 261, 261, 450, 450], "ζ = 1/2": [39, 47, 50, 51, 52, 57, 58, 67, 68, 69, 73, 79, 80, 85, 85, 88, 89, 90, 93, 95, 104, 105, 110, 112, 125, 127, 141, 142, 147, 147, 151, 153, 160, 162, 192, 192, 230, 230, 284, 286, 455, 458]}, "(0, 0, ζ)": {"ζ = 0": [0, 0, 0, 32, 32, 38, 38, 44, 56, 59, 59, 67, 67, 78, 79, 79, 83, 83, 88, 88, 96, 102, 106, 114, 132, 133, 148, 148, 148, 148, 150, 150, 150, 150, 185, 185, 244, 244, 244, 244, 481, 530], "ζ = 1/4*": [9, 9, 14, 26, 26, 36, 43, 43, 55, 55, 62, 69, 69, 75, 77, 77, 85, 85, 87, 87, 103, 105, 105, 116, 132, 133, 148, 148, 148, 148, 150, 150, 151, 151, 185, 185, 244, 244, 244, 244, 501, 535], "ζ = 1/2": [18, 18, 18, 18, 25, 25, 50, 50, 50, 50, 69, 69, 73, 73, 73, 73, 86, 86, 86, 86, 104, 104, 114, 114, 133, 133, 149, 149, 149, 149, 151, 151, 151, 151, 185, 185, 244, 244, 244, 244, 530, 530]}}, "density_of_states": {"bin_width_cm-1": 40, "percent_of_modes": [3, 27, 27, 23, 5, 3, 6, 1, 0, 0, 0, 3, 1, 0]}, "mean_frequency_cm-1": 133, "mean_frequency_by_element_cm-1": {"Ba": 88, "Zn": 141, "Bi": 79, "O": 316}, "debye_temperature_of_the_mean_frequency_K": 255, "widest_gap_cm-1": 160, "branch_groups": [{"branches": 24, "range_cm-1": [0, 116], "kinetic_energy_percent": {"Ba": 45, "Bi": 44}}, {"branches": 2, "range_cm-1": [124, 133], "kinetic_energy_percent": {"Zn": 70, "Bi": 20}}, {"branches": 8, "range_cm-1": [141, 162], "kinetic_energy_percent": {"Zn": 79, "Bi": 12}}, {"branches": 2, "range_cm-1": [185, 192], "kinetic_energy_percent": {"Zn": 87, "Ba": 11}}, {"branches": 4, "range_cm-1": [230, 286], "kinetic_energy_percent": {"O": 97}}, {"branches": 2, "range_cm-1": [446, 536], "kinetic_energy_percent": {"O": 94}}], "zero_point_energy_meV_per_atom": 24.7, "vibrational_free_energy_meV_per_atom": {"50 K": 23, "100 K": 17, "200 K": -10, "298 K": -48, "600 K": -207, "1000 K": -479}, "vibrational_entropy_J_per_K_mol_atoms": {"50 K": 7.2, "100 K": 17.9, "200 K": 32.4, "298 K": 41.6, "600 K": 58.6, "1000 K": 71.3}, "isochoric_heat_capacity_J_per_K_mol_atoms": {"50 K": 11.7, "100 K": 18.6, "200 K": 22.6, "298 K": 23.8, "600 K": 24.6, "1000 K": 24.8}, "isochoric_specific_heat_at_298_K_J_per_g_K": 0.198, "mean_on_site_force_constant_N_per_m": {"Ba": 71, "Zn": 87, "Bi": 91, "O": 106}, "rms_displacement_along_one_axis_at_298_K_Å": {"Ba": 0.106, "Zn": 0.107, "Bi": 0.098, "O": 0.106}, "rms_displacement_along_one_axis_at_0_K_Å": {"Ba": 0.04, "Zn": 0.047, "Bi": 0.035, "O": 0.063}, "rms_displacement_by_axis_at_298_K_Å": {"Ba": {"c": 0.109, "perpendicular to c": 0.105}, "Zn": {"c": 0.099, "perpendicular to c": 0.11}, "Bi": {"c": 0.102, "perpendicular to c": 0.096}, "O": {"c": 0.091, "perpendicular to c": 0.112}}}, "ground_state": {"method": "r²SCAN+rVV10", "program": "dft", "energy_above_hull_meV_per_atom": 0, "magnetic_order": "none"}, "notes_on_the_results": {"notes": ["The zone's boundary is listed only where a wave doubles the cell. The softest mode there has 50% of its kinetic energy on Bi, 32% on Ba and 16% on Zn, and moves the atoms mostly perpendicular to c.", "It's calculated as a metal, without LO–TO splitting, so if the real crystal has a gap, the top of each band of modes may be too low."]}, "run_times": {"this_property": ["r²SCAN+rVV10 single point (14 atoms, 128 k-points): 33 s on 4 vCPUs (AMD EPYC).", "r²SCAN+rVV10 single point, 34 runs: from 18 s (14 atoms, 128 k-points) to 6.1 min (28 atoms, 288 k-points) on 16 vCPUs, summing to 54 min.", "phonopy, phonon spectrum and thermal properties from given force constants (14 atoms): 2 s on 4 vCPUs (Intel Xeon).", "phonopy, phonon density of states from given force constants (14 atoms): 1 s on 4 vCPUs (Intel Xeon).", "phonopy, phonon dispersion from given force constants (14 atoms): 1 s on 4 vCPUs (Intel Xeon).", "Together these used 14 vCPU-hours."]}}